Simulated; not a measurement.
{"formula": "PaOICl", "space_group": "R3m", "property": "band gap", "method": {"name": "HSE06, without phonons or spin–orbit coupling", "program": "dft", "known_error": "We have no test on such magnets, and in our tests on four magnetic dioxides of actinides HSE06 missed the measured gap by 0.3 eV on average."}, "notes": ["The least direct gap is taken within one spin.", "HSE06 with spin–orbit coupling isn't set up here for magnets.", "Spin–orbit coupling, which is left out, splits a partly filled f shell, and may change this gap markedly.", "Coordinates of k are in the reciprocal axes of the conventional cell.", "The remaining notes are on the crystal's structure and ground state.", "Few compounds of Pa have been made, so a missing competing phase is likelier than usual.", "A partly filled 5f shell has several states in r²SCAN, and a calculation can end in one that is up to 0.1 eV per atom above the lowest, with another gap and another ranking of the magnetic orders.", "r²SCAN+rVV10 can give a metal moments that are too large, or that the real one lacks, and can choose the wrong order."], "caution": "The crystal's structure or ground state is in some doubt; see the notes after the results.", "structure": {"cell": {"a": 3.856, "c": 22.604}, "sites": [["Pa", "3a", 0, 0, 0], ["O", "3a", 0, 0, 0.3336], ["I", "3a", 0, 0, 0.5615], ["Cl", "3a", 0, 0, 0.7536]], "relaxed_in": "r²SCAN+rVV10", "starting_structure": "a calculated one from the Alexandria database"}, "values": {"band_gap_eV": 1.93, "gap_type": "between opposite spins", "valence_top_at": "zone-boundary point k = (0, 0.5, 1)", "conduction_bottom_at": "Γ", "least_direct_gap_eV": 2.14, "least_direct_gap_at": "zone-boundary point k = (0, 0.5, 1)", "band_gap_with_spin_orbit_eV": null, "sizes_of_the_largest_moments_within_atomic_spheres_μB": {"Pa": 0.73}}, "ground_state": {"method": "r²SCAN+rVV10", "program": "dft", "energy_above_hull_meV_per_atom": 18, "band_gap_eV": 0.0, "band_gap_with_spin_orbit_eV": 0.0, "magnetic_order": "ferromagnetic", "kind_of_order_is_decided_in_this_method": false}, "notes_on_the_results": {"notes": ["The valence top is in the majority spin, and the conduction bottom in the other.", "The structure was relaxed as a metal's, since r²SCAN+rVV10 leaves it no gap.", "The remaining notes are on the crystal's structure and ground state.", "The ground state's moments on protactinium are the spins alone, without the orbital moments that spin–orbit coupling brings. The real moments on protactinium, and their order, may be quite different, or they may vanish.", "The magnetic order is undecided, since the lowest states are too close to rank with confidence.", "r²SCAN puts the filled 5f levels of protactinium too high and the empty ones too low, which can close a gap, and then makes its magnetic order unreliable. Such salts are usually insulators, so the real crystal may well have a gap.", "Spin–orbit coupling takes the ground state's density of states at the Fermi level from 0.05 to 0.10 per eV per atom."]}, "run_times": {"this_property": ["HSE06 single point with band energies, 3 runs (4 atoms, 196 k-points, spin-polarised): from 3.1 min (bands at 3 k-points) to 6.2 min (bands at 5 k-points) on 16 vCPUs (Intel Xeon), summing to 13 min.", "PBEsol+U single point, 2 runs (4 atoms, 32 k-points, spin-polarised): 10 to 12 s each on 4 vCPUs (Intel Xeon).", "PBEsol+U search for the lowest filling of the orbitals (4 atoms, 32 k-points, spin-polarised, light settings): 19 s on 4 vCPUs (Intel Xeon).", "Together these used 3.4 vCPU-hours."]}}